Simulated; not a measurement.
{"formula": "Pb3O4", "space_group": "P4_2/mbc", "property": "relaxed structure and ground state", "method": {"name": "LAK", "program": "VASP 6.6.1", "in_general": "The crystal is relaxed with density functional theory in VASP, a plane-wave PAW code, using LAK, a meta-GGA functional, with spin. DFT starts from a learned potential's guess (PET-MAD or PET-OMat) where that lies near the starting structure, and from the starting structure too where the guess goes far. A few collinear magnetic orders are tried wherever a moment survives, and the relaxation keeps the starting symmetry unless such an order lowers it. All this is at 0 K, for perfectly ordered crystals, without zero-point energy, spin–orbit coupling, a Hubbard U or long-range dispersion forces. VASP gives the energies, forces and stresses, and our own optimiser moves the atoms and the cell, with the stress corrected for the finite cutoff.", "caveats": ["Spin–orbit coupling, which is left out, may narrow this gap. In our tests on 186 insulators with lead, pooled over methods from PBE and r²SCAN to hybrids and G₀W₀, it took 0.3 eV off the gap in the median, and up to 1.4."]}, "values": {"volume_Å3_per_atom": 19.61, "density_g_per_cm3": 8.3, "formation_energy_eV_per_atom": -1.214, "band_gap_eV": 1.52, "least_direct_gap_eV": 1.59, "magnetic_order": "none"}, "structure": {"cell": {"a": 9.026, "c": 6.738}, "sites": [["Pb", "4d", 0, 0.5, 0.25], ["Pb", "8h", 0.1454, 0.1642, 0], ["O", "8g", 0.3294, 0.8294, 0.25], ["O", "8h", 0.0954, 0.632, 0]], "relaxed_in": "LAK", "starting_structure": "a measured one from the Crystallography Open Database", "before_relaxation": {"space_group": "P4_2/mbc", "cell": {"a": 8.811, "c": 6.563}, "sites": [["Pb", "4d", 0, 0.5, 0.25], ["Pb", "8h", 0.14, 0.163, 0], ["O", "8g", 0.329, 0.829, 0.25], ["O", "8h", 0.096, 0.637, 0]]}}, "measured": ["Measured at 293 K: a = 8.811 Å and c = 6.563 Å (Gavarri and Weigel, Journal of Solid State Chemistry, 1975; COD 9012124). The relaxed volume is 7.7% larger. In the measured cell, the relaxed fractional coordinates put every atom within 0.05 Å of its measured place."], "notes_on_the_results": {"notes": ["Relaxed Pb₃O₄: space group P4_2/mbc, 28 atoms in the primitive cell, 19.61 Å³ per atom, 8.30 g/cm³", "Neighbours: Pb1 has 6 O (2 at 2.18 and 4 at 2.24 Å) [PbO₆ octahedron, angles 82 to 99°]. Pb2 has 4 O (2 at 2.26, 1 at 2.36 and 1 at 2.85 Å) [PbO₃ trigonal pyramid]. O1 has 3 Pb (1 at 2.18 and 2 at 2.26 Å). O2 has 4 Pb (2 at 2.24, 1 at 2.36 and 1 at 2.85 Å). The shortest Pb–Pb distance is 3.37 Å.", "Formation energy: −1.214 eV per atom, from fcc Pb (space group Fm-3m) and O₂ molecules.", "Magnetism: no moments survive from a start with parallel spins.", "Band gap (LAK): 1.52 eV, indirect, from M to Γ. The least direct gap is 1.59 eV, at Γ. Spin–orbit coupling, which is left out, may narrow this gap. In our tests on 186 insulators with lead, pooled over methods from PBE and r²SCAN to hybrids and G₀W₀, it took 0.3 eV off the gap in the median, and up to 1.4."]}, "run_times": {"this_calculation": ["VASP, LAK single point (28 atoms, 8 k-points, spin-polarised, light settings): 16 min on 4 vCPUs (AMD EPYC).", "VASP, LAK single point (28 atoms, 54 k-points): 5.6 min on 16 vCPUs (AMD EPYC).", "The learned potential PET-OMat, finite-difference Hessian to precondition DFT's relaxation (28 atoms): 14 s on 4 vCPUs (Intel Xeon).", "VASP, LAK relaxation (28 atoms, 8 k-points, 4 steps): 12 min on 16 vCPUs (AMD EPYC).", "VASP, LAK single point with band energies (28 atoms, 16 k-points, bands at 34 k-points): 18 min on 16 vCPUs (AMD EPYC).", "Together these used 10 vCPU-hours."]}}